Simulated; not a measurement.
{"formula": "Na5Hf2F13", "space_group": "C2/m", "property": "phonon spectrum", "method": {"name": "harmonic phonons by finite displacements in r²SCAN", "program": "The DFT code for the forces and phonopy 4.13 for the interpolation, with our own scripts for the force constants and sums", "known_error": "In our tests of r²SCAN on insulators without moments, the highest optical frequency at Γ, without any longitudinal shift, was typically 1.3% from the measured one (91 crystals) and the entropy at 298 K 1.2% (62), with nine in ten within about 6 and 4%, but one soft polar mode was 30% too low."}, "notes": ["The force constants are from frozen waves at 6 distinct wavevectors, on a superlattice that is at least 10 Å across.", "The LO–TO splitting is from Born charges and ε∞ found by perturbation theory with r²SCAN.", "The optical frequencies at Γ are without the shift of the longitudinal modes.", "The sums over the modes are given whether or not the crystal survives to each temperature, and leave out anharmonicity and thermal expansion.", "An instability between the calculated wavevectors could be missed, as could a weak one to a uniform strain.", "The Debye temperature is that of a Debye spectrum with the same mean frequency, and can lie far from the usual one, which rests on the sound waves.", "The dispersion's lines are in the reciprocal axes of the conventional cell, and run from Γ up to the wave that doubles the primitive cell. A point with * is interpolated, which is least sure for the lowest branches, and can make a real mode imaginary. At ζ = 0 the longitudinal modes have their shift for that direction.", "Wavevectors q are in the reciprocal axes of the conventional cell.", "The values leave out spin–orbit coupling.", "The remaining notes are on the crystal's structure and ground state.", "The gap of a halide in r²SCAN is typically 25 to 35% too narrow, by our tests."], "structure": {"cell": {"a": 11.526, "b": 5.476, "c": 8.376, "beta": 97.25}, "sites": [["Na", "2a", 0, 0, 0], ["Na", "4i", 0.164, 0, 0.4278], ["Na", "4i", 0.2777, 0, 0.8456], ["Hf", "4i", 0.4268, 0, 0.2558], ["F", "2d", 0, 0.5, 0.5], ["F", "8j", 0.0619, 0.2618, 0.2498], ["F", "8j", 0.1337, 0.2741, 0.9303], ["F", "8j", 0.1814, 0.2624, 0.6429]], "relaxed_in": "r²SCAN", "starting_structure": "a measured one from the Crystallography Open Database"}, "values": {"has_imaginary_modes": false, "highest_frequency_cm-1": 596, "optical_frequencies_at_gamma_cm-1": [54, 69, 73, 83, 96, 100, 107, 114, 120, 121, 134, 153, 154, 158, 165, 167, 172, 178, 185, 185, 185, 198, 203, 209, 218, 220, 223, 234, 250, 255, 256, 261, 266, 266, 269, 275, 278, 292, 292, 318, 336, 341, 363, 367, 370, 392, 429, 445, 449, 449, 451, 458, 460, 483, 498, 557, 586], "highest_longitudinal_frequency_at_gamma_cm-1": 596, "frequencies_at_zone_boundary_cm-1": {"q = (1, 0, 1/2)": [25, 62, 62, 70, 70, 74, 84, 86, 88, 94, 109, 124, 126, 128, 144, 146, 152, 167, 168, 170, 171, 184, 195, 195, 196, 206, 206, 210, 215, 238, 243, 245, 250, 261, 264, 268, 269, 277, 285, 285, 286, 304, 313, 347, 352, 364, 366, 384, 397, 425, 433, 446, 456, 461, 464, 465, 517, 531, 557, 590], "q = (0, 0, 1/2)": [31, 45, 50, 50, 55, 72, 74, 94, 100, 110, 111, 112, 121, 132, 152, 159, 161, 163, 166, 170, 182, 182, 185, 191, 198, 209, 211, 211, 213, 236, 244, 248, 251, 260, 269, 270, 271, 275, 285, 289, 292, 313, 322, 326, 355, 361, 367, 372, 386, 439, 442, 447, 450, 450, 465, 468, 519, 523, 556, 595], "q = (1, 0, 0)": [37, 54, 56, 70, 72, 79, 84, 89, 94, 100, 116, 118, 123, 126, 131, 142, 161, 170, 171, 175, 175, 176, 179, 191, 204, 208, 209, 212, 219, 224, 236, 245, 255, 262, 262, 265, 270, 271, 282, 292, 294, 302, 318, 344, 351, 363, 370, 386, 396, 429, 431, 439, 457, 463, 469, 483, 486, 542, 560, 588], "q = (1/2, 1/2, 0)": [51, 54, 75, 78, 83, 88, 105, 106, 117, 120, 130, 130, 141, 144, 148, 159, 160, 165, 168, 169, 176, 182, 190, 200, 200, 202, 216, 219, 227, 228, 232, 239, 248, 252, 261, 265, 274, 287, 300, 300, 302, 311, 317, 322, 335, 342, 357, 408, 420, 437, 439, 448, 451, 456, 462, 468, 480, 522, 555, 582], "q = (1/2, 1/2, 1/2)": [51, 63, 77, 79, 81, 85, 95, 106, 109, 110, 126, 130, 135, 146, 156, 162, 166, 167, 175, 179, 181, 183, 188, 190, 198, 208, 208, 220, 223, 230, 231, 244, 247, 249, 265, 273, 278, 287, 295, 296, 302, 311, 313, 321, 342, 347, 350, 406, 422, 432, 436, 450, 452, 455, 467, 476, 493, 504, 551, 586]}, "dispersion_cm-1": {"(ζ, 0, 0)": {"ζ = 0": [0, 0, 0, 54, 69, 73, 83, 97, 100, 107, 114, 120, 122, 134, 153, 154, 158, 165, 172, 172, 178, 185, 185, 187, 198, 203, 218, 220, 223, 234, 238, 250, 255, 261, 263, 266, 266, 269, 275, 291, 292, 318, 326, 336, 345, 363, 367, 370, 392, 429, 445, 449, 451, 458, 460, 462, 498, 543, 557, 589], "ζ = 1/2*": [26, 35, 54, 60, 69, 71, 80, 95, 95, 103, 116, 121, 122, 124, 137, 153, 165, 169, 173, 175, 177, 179, 182, 187, 202, 207, 212, 212, 222, 232, 236, 246, 257, 261, 262, 264, 268, 270, 279, 292, 293, 310, 321, 341, 349, 362, 368, 377, 396, 427, 436, 444, 456, 460, 463, 475, 493, 542, 559, 588], "ζ = 1": [37, 54, 56, 70, 72, 79, 84, 89, 94, 100, 116, 118, 123, 126, 131, 142, 161, 170, 171, 175, 175, 176, 179, 191, 204, 208, 209, 212, 219, 224, 236, 245, 255, 262, 262, 265, 270, 271, 282, 292, 294, 302, 318, 344, 351, 363, 370, 386, 396, 429, 431, 439, 457, 463, 469, 483, 486, 542, 560, 588]}, "(0, ζ, 0)": {"ζ = 0": [0, 0, 0, 54, 69, 83, 86, 96, 100, 107, 114, 120, 121, 134, 153, 154, 158, 165, 167, 175, 178, 185, 185, 185, 198, 207, 209, 218, 220, 223, 239, 250, 256, 261, 266, 266, 269, 275, 278, 290, 292, 305, 318, 336, 341, 363, 367, 379, 392, 435, 445, 449, 451, 458, 460, 483, 498, 537, 557, 586], "ζ = 1/2*": [50, 63, 66, 78, 83, 87, 106, 111, 120, 120, 128, 132, 132, 141, 157, 159, 161, 164, 165, 171, 171, 182, 187, 195, 201, 211, 214, 219, 223, 231, 234, 239, 250, 250, 261, 264, 270, 292, 296, 298, 303, 313, 318, 322, 335, 342, 356, 412, 418, 436, 438, 448, 450, 454, 459, 470, 488, 519, 555, 581], "ζ = 1": [37, 54, 56, 70, 72, 79, 84, 89, 94, 100, 116, 118, 123, 126, 131, 142, 161, 170, 171, 175, 175, 176, 179, 191, 204, 208, 209, 212, 219, 224, 236, 245, 255, 262, 262, 265, 270, 271, 282, 292, 294, 302, 318, 344, 351, 363, 370, 386, 396, 429, 431, 439, 457, 463, 469, 483, 486, 542, 560, 588]}, "(0, 0, ζ)": {"ζ = 0": [0, 0, 0, 54, 69, 73, 83, 100, 103, 107, 114, 120, 125, 134, 153, 154, 158, 165, 170, 172, 178, 185, 185, 186, 198, 203, 213, 218, 220, 226, 234, 255, 256, 261, 266, 266, 269, 275, 278, 290, 292, 318, 318, 336, 350, 363, 367, 370, 392, 429, 445, 449, 450, 451, 460, 480, 498, 537, 557, 595], "ζ = 1/4*": [19, 26, 46, 51, 64, 72, 73, 97, 103, 105, 112, 121, 127, 128, 152, 158, 160, 164, 169, 174, 175, 183, 186, 188, 201, 205, 209, 215, 216, 236, 237, 251, 253, 260, 266, 271, 272, 273, 281, 289, 292, 316, 319, 331, 353, 362, 367, 371, 389, 433, 445, 447, 450, 450, 462, 474, 507, 533, 557, 595], "ζ = 1/2": [31, 45, 50, 50, 55, 72, 74, 94, 100, 110, 111, 112, 121, 132, 152, 159, 161, 163, 166, 170, 182, 182, 185, 191, 198, 209, 211, 211, 213, 236, 244, 248, 251, 260, 269, 270, 271, 275, 285, 289, 292, 313, 322, 326, 355, 361, 367, 372, 386, 439, 442, 447, 450, 450, 465, 468, 519, 523, 556, 595]}}, "density_of_states": {"bin_width_cm-1": 40, "percent_of_modes": [1, 7, 10, 9, 14, 11, 11, 9, 6, 3, 4, 9, 2, 3, 2]}, "mean_frequency_cm-1": 256, "mean_frequency_by_element_cm-1": {"Na": 187, "Hf": 173, "F": 296}, "debye_temperature_of_the_mean_frequency_K": 492, "widest_gap_cm-1": 21, "branch_groups": [{"branches": 58, "range_cm-1": [0, 543], "kinetic_energy_percent": {"F": 64, "Na": 26, "Hf": 10}}, {"branches": 1, "range_cm-1": [551, 560], "kinetic_energy_percent": {"F": 98}}, {"branches": 1, "range_cm-1": [581, 596], "kinetic_energy_percent": {"F": 99}}], "zero_point_energy_meV_per_atom": 47.7, "vibrational_free_energy_meV_per_atom": {"50 K": 47, "100 K": 45, "200 K": 32, "298 K": 9, "600 K": -99, "1000 K": -300}, "vibrational_entropy_J_per_K_mol_atoms": {"50 K": 2.2, "100 K": 7.4, "200 K": 17.8, "298 K": 25.8, "600 K": 41.9, "1000 K": 54.3}, "isochoric_heat_capacity_J_per_K_mol_atoms": {"50 K": 4.4, "100 K": 11.0, "200 K": 18.5, "298 K": 21.5, "600 K": 24.0, "1000 K": 24.6}, "isochoric_specific_heat_at_298_K_J_per_g_K": 0.598, "mean_on_site_force_constant_N_per_m": {"Na": 52, "Hf": 520, "F": 121}, "rms_displacement_along_one_axis_at_298_K_Å": {"Na": 0.125, "Hf": 0.085, "F": 0.129}, "rms_displacement_along_one_axis_at_0_K_Å": {"Na": 0.067, "Hf": 0.031, "F": 0.066}, "rms_displacement_by_axis_at_298_K_Å": {"Na": {"a": 0.124, "b": 0.119, "c": 0.132}, "Hf": {"a": 0.084, "b": 0.092, "c": 0.078}, "F": {"a": 0.129, "b": 0.134, "c": 0.125}}}, "ground_state": {"method": "r²SCAN", "program": "dft", "energy_above_hull_meV_per_atom": 0, "magnetic_order": "none"}, "notes_on_the_results": {"notes": ["The zone's boundary is listed only where a wave doubles the cell. The softest mode there has 56% of its kinetic energy on F and 42% on Hf, and moves the atoms mostly along b. F moves furthest."]}, "run_times": {"this_property": ["r²SCAN single point, 39 runs (20 atoms, 48 k-points): 20 to 32 s each on 4 vCPUs (AMD EPYC), summing to 18 min.", "r²SCAN single point, 117 runs (40 atoms, 24 k-points): 12 to 21 s each on 16 vCPUs (AMD EPYC), summing to 32 min.", "r²SCAN DFPT permittivity and Born charges with their ground state (20 atoms, 36 k-points, further k-points of its own for the field's response): 16 s on 16 vCPUs (AMD EPYC).", "phonopy, phonon spectrum and thermal properties from given force constants (20 atoms): 9 s on 4 vCPUs (AMD EPYC).", "phonopy, phonon density of states from given force constants (20 atoms): 5 s on 4 vCPUs (AMD EPYC).", "phonopy, phonon dispersion from given force constants (20 atoms): 2 s on 4 vCPUs (AMD EPYC).", "Together these used 9.8 vCPU-hours."]}}